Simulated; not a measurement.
{"material": "amorphous Zr₈₆Hf₁₄ oxide", "nominal_atomic_percent": {"Hf": 4.67, "O": 66.67, "Zr": 28.67}, "how_its_cells_were_made": "The learned potential PET-MAD-S 1.6 cooled 6 melts of about 100 atoms (starting temperature 3600 to 4100 K) at 83 to 240 K/ps, with its pressure corrected to DFT's, to 45% of their starting temperature, and then to 300 K in a few ps. VASP, in r²SCAN+rVV10 without spin, then relaxed each glass's atoms and volume at 0 K. Springs kept the hot anions from pairing. So fast a quench leaves more disorder than a real glass has, and the composition may really crystallise or unmix.", "cell": "Number 5 of 6. One cell's values scatter about the glass's.", "atoms_in_the_cell": {"Hf": 4, "O": 66, "Zr": 29}, "structure": {"method": "A learned potential's quench, last relaxed in r²SCAN+rVV10 by our DFT code.", "cubic_cell_side_angstrom": 10.649, "positions_angstrom": {"Hf": [[4.3, 0.14, 10.47], [3.13, 1.23, 5.81], [9.06, 1.6, 8.3], [8.24, 7.15, 7.22]], "O": [[8.16, 2.9, 9.53], [2.33, 7.52, 2.25], [6.9, 8.18, 3.37], [7.05, 5.95, 8.99], [1.45, 7.82, 5.34], [2.66, 0.03, 4.26], [5.16, 0.99, 6.17], [7.78, 8.24, 0.59], [5.99, 3.48, 4.52], [6.09, 0.11, 0.83], [10.08, 4.74, 9.61], [5.38, 1.9, 9.91], [9.09, 3.17, 1.19], [0.32, 2.32, 8.81], [5.39, 0.29, 3.5], [9.06, 2.62, 6.63], [9.83, 10.31, 8.18], [2.36, 10.09, 6.79], [8.77, 0.46, 0.06], [8.31, 0.35, 3.1], [4.88, 8.56, 0.48], [5.15, 5.81, 3.63], [4.37, 4.01, 8.72], [1.52, 7.92, 8.06], [7.11, 0.94, 8.11], [2.13, 3.87, 10.0], [0.8, 1.24, 0.83], [6.79, 6.03, 6.21], [7.61, 0.28, 5.58], [6.31, 3.88, 0.4], [1.38, 5.13, 7.35], [2.29, 5.45, 3.94], [4.79, 8.68, 6.38], [4.31, 8.41, 3.73], [9.5, 8.8, 2.89], [0.24, 1.55, 3.18], [6.84, 6.05, 1.25], [4.93, 10.1, 8.59], [9.35, 5.72, 1.21], [4.01, 4.07, 2.21], [2.73, 9.61, 9.78], [3.01, 2.41, 4.02], [9.66, 8.09, 6.08], [1.3, 2.06, 6.34], [3.44, 10.11, 1.67], [9.31, 5.51, 6.4], [4.23, 5.94, 5.97], [1.16, 9.85, 2.44], [6.64, 2.43, 2.29], [8.6, 2.86, 4.19], [4.56, 7.04, 8.62], [3.33, 1.62, 8.15], [7.9, 5.22, 3.52], [7.4, 8.71, 8.36], [4.15, 5.71, 0.4], [6.52, 3.69, 7.16], [0.95, 4.21, 1.76], [10.35, 10.49, 5.32], [9.63, 7.37, 8.8], [7.24, 8.42, 5.83], [1.59, 6.73, 0.04], [10.52, 9.14, 0.33], [10.17, 6.28, 3.6], [3.41, 1.81, 0.81], [3.69, 3.3, 6.35], [0.19, 3.98, 4.64]], "Zr": [[5.34, 2.19, 7.86], [10.37, 1.96, 5.08], [2.48, 5.58, 1.79], [8.83, 9.14, 9.82], [4.21, 3.54, 0.09], [8.2, 4.83, 10.39], [1.8, 8.75, 0.69], [0.69, 6.21, 8.98], [2.34, 8.77, 3.87], [7.88, 4.2, 5.68], [8.67, 9.45, 4.63], [3.46, 8.75, 7.97], [7.18, 1.82, 0.47], [0.47, 9.31, 6.91], [9.97, 0.05, 1.88], [5.53, 9.4, 2.32], [3.84, 4.29, 4.52], [0.52, 5.92, 5.27], [2.3, 1.15, 2.48], [2.09, 3.22, 7.96], [5.26, 5.4, 7.56], [8.46, 7.13, 2.29], [5.64, 6.94, 10.44], [6.19, 4.48, 2.5], [5.55, 7.34, 4.94], [6.36, 9.96, 7.02], [0.34, 3.04, 0.08], [9.77, 4.29, 2.87], [6.75, 1.52, 4.13]]}}, "density": {"method": "The volume that VASP's r²SCAN+rVV10 gave after the learned potential's quench.", "known_error": "It was 4% from the measured density (root mean square) in 45 oxide glasses and dense films.", "g_per_cm3": 6.07}, "thermal_conductivity": {"method": "Calculated by the harmonic theory of Allen and Feldman, in r²SCAN+rVV10 without spin, by our plane-wave PAW DFT code. That relaxed the cell's atoms again at its volume, to 0.003 eV/Å, and found its force constants by perturbation theory, at 500 eV and Γ. They were interpolated to 4×4×4 wavevectors, with the long-ranged forces of the Born charges. A mode's diffusivity sums its couplings to the others by the heat flux, and we gave that sum's delta function a Gaussian's standard deviation of 1.1 meV, which is four spacings of the lower half of the modes. The modes have Bose–Einstein statistics, and the structure is frozen at every temperature. Anharmonicity, the long free paths of sound waves, any electrons' heat and a film's interfaces are left out.", "known_error": "It usually reads low, and it failed its check on films. For about 55 bulk oxide glasses at room temperature, it gave a median 0.8 of the measured value, and 0.65 to 1.1 for eight in ten. About a quarter of those were measured as diffusivities, which we multiplied by our own heat capacities. For 19 oxide and nitride films the median was 0.8 too, but that range was 0.5 to 1.6, and it predicted the changes between one laboratory's films no better than assuming none. In–Zn and In–Ga–Zn oxides read 0.45 to 0.75, and no oxide of Hf or Zr could be checked. Other temperatures are nearly unchecked, and the cold values can be much lower still, as Si₃N₄'s was at 100 K.", "at_300_k_w_per_m_k": 1.04, "along_x_y_and_z_at_300_k_w_per_m_k": [0.948, 1.11, 1.07], "by_temperature_w_per_m_k": {"100 K": 0.491, "150 K": 0.707, "200 K": 0.86, "250 K": 0.967, "300 K": 1.04, "400 K": 1.13, "500 K": 1.18, "600 K": 1.21}}, "dielectric_response": {"method": "Perturbation theory in r²SCAN+rVV10 by our DFT code, on a shifted 2×2×2 mesh, with the ions' part from the harmonic modes at Γ. One soft mode can dominate that part in a cell.", "known_error": "These weren't themselves checked against measurements. In 356 oxide cells both constants were a median 2% above those of a method in VASP, whose static constant erred by about 25% against measured oxides. That one was 1.6 to 1.8 times too high for five of nine films with much La or Zr, and only 0.4 to 0.6 of the four highest measured constants, those of Nb₂O₅, SrTa₂O₆, LaLuO₃ and a bismuth borate.", "electronic_dielectric_constant": 4.77, "static_dielectric_constant": 23.7, "mean_born_charges_e": {"Hf": 5.15, "O": -2.62, "Zr": 5.24}}, "notes_on_the_results": {"remarks": ["1 of the 6 melts showed Bragg peaks at first, and ended amorphous only when cooled again, faster."]}, "run_times": ["r²SCAN+rVV10 relaxation, perturbation theory with a field and Allen–Feldman sums in our DFT code (99 atoms): 526 s on 16 vCPUs (AMD EPYC)."]}